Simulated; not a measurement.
{"step": "HCOOH* → HCO* + OH*", "covered_by": "CH2CHCH2*, 3 in the cell, or 2.7 a nm²", "face": "Mo(110)", "about": "Part of a network of reactions for the thermal atomic layer deposition of Mo on itself. The slab was cut from the crystal at rev-vdW-DF2's lattice (a = 3.149 Å), and is 6.7 Å thick, with its lowest 50% of atoms held. In rev-vdW-DF2's tests of this slab with Cl, CO and an adatom, a finer k-mesh than the energies' moved an energy of adsorption by up to 0.03 eV (1.5%), a wider cell (where the site was the same) by 0.02 eV (0.8%), and more held layers by 0.02 eV (0.9%), where the percentages are of those energies' mean size. ", "method": "Plane-wave PAW DFT in our DFT code. rev-vdW-DF2 made the structures and vibrations, from starts that learned potentials proposed, and r²SCAN+rVV10, optB88-vdW and RPBE are single points on those structures. optB88-vdW is close kin to rev-vdW-DF2, so their agreement shows little. RPBE has no dispersion, so it binds large fragments too weakly, to the slab and to each other. A star marks what is adsorbed. Energies are electronic, with no zero-point energy unless they say so. PET-MAD ran with D3 dispersion. The slab is Mo64, with its lowest 32 atoms held, in a cell of 1.12 nm² by 22.5 Å, with a dipole correction. Its k-mesh is 2×2 shifted for structures and 3×3 for energies, which are extrapolated from a Gaussian smearing of 0.2 eV. Each energy had a search for lower electronic states. rev-vdW-DF2's also tested for a magnet, and the other methods have spin only where it found one. In a bond or a structure the slab's atoms are marked (s) and the layer's (l), and z is from the slab's highest atom under the layer alone. Atoms count as bonded within 1.22 times the sum of their covalent radii plus 0.1 Å, and hollows of different stacking aren't told apart. Wavenumbers are with the slab held still, so by the reduced mass the stretch of a bond to one of its atoms is too low, by up to about half where that atom is much the lighter. The layer is held still too, so the stretch of a heavy atom's bond to one of its light atoms can be several times too low. The layer's copies are spectators, and whatever the equation names is added to them. Every structure has that same count, which stay whole on the slab but are arranged anew, and its energy is taken against the layer alone, as its own search arranged it, which needn't be the lowest way. What is added can squeeze the spectators into the rest of a small cell, which can cost more than on a wide face at this coverage. Only a metal atom that is added, bare or in a complex, may bond to spectators, and not if one of its ligands is their like. Any other bond to one counts as another species, and so as another step. Whether such a layer would form, or last at a process's temperature, isn't tested here. Each reactant and product is at its lowest found, in a cell of its own with the whole layer.", "the_layer_alone_in_rev-vdW-DF2": {"copies_by_their_bonds": {"C to 1 Mo; C to 2 Mo; C to 3 Mo; H to 1 Mo (×2)": 2, "C to 1 Mo; C to 3 Mo (×2); H to 1 Mo (×2)": 1}}, "search": "The learned potential PET-MAD began 18 scans and 40 guesses with the bonds half made, tried tops in 64 further arrangements of the spectators, and refined the lowest. DFT tried 3 of its lowest paths, and a lower one may exist. Moves between sites, of the spectators too, are taken to be faster than the step.", "known_errors": ["Against 15 barriers of small molecules on Ru, Rh, Ir and NiAl, derived from measurements (three are those of functionals that match molecular beams, one of them RPBE), the mean absolute error was 0.41 eV (46% of the mean size) in rev-vdW-DF2, 0.50 (55%) in r²SCAN+rVV10, 0.35 (39%) in optB88-vdW and 0.16 (18%) in RPBE. On average rev-vdW-DF2 put the 7 from the gas 0.56 eV (77%) too low, the 5 splittings on the surface 0.29 eV (31%) too low and the 3 recombinations 0.28 eV (22%) too high. In rev-vdW-DF2, 29 differences between them of over 0.2 eV (0.87 on average) were 58% off, and 86% had the right sign. So rev-vdW-DF2 missed our pass mark (0.2 eV and 25%, with differences under 50% off and 85% right in sign). RPBE met it. Trends between faces are barely tested. No measured case had a halogen, a precursor or a large ligand, or was on Mo or a silicide.", "That check is of clean faces. Among spectators only two values were checked, water's binding among O on Ru and CO's barrier to burning among O on Rh (with 0.44 of a layer, against the measured 0.5), and the mean absolute error was 0.18 eV (20% of the mean size) in rev-vdW-DF2, 0.33 (37%) in r²SCAN+rVV10, 0.18 (21%) in optB88-vdW and 0.27 (30%) in RPBE. These are too few for a pass.", "A lower arrangement may exist. A fragment that is no step's reactant has seldom had such a start.", "Of 161 random states and tops on covered faces, a search twice as long from another seed found one lower by over 0.1 eV for 29 (18%), by 1.12 eV at most, and only a higher one for 25. It found one for 1 of the 2 that had none.", "In 14 random cases with no spin in the narrower cells, VASP's r²SCAN+rVV10 gave the saddles' heights over their two ends within 0.008 eV of this program's on average (1.0% of their mean size), and 0.04 eV at worst."], "outcome": "The top is a saddle that was converged on DFT's forces, with a negative curvature along its mode. DFT relaxations from its two sides gave the structures before and after it. Those could stop at 0.05 eV/Å, so either may be a shelf and no true minimum.", "top_above_the_reactants_eV": {"covered": {"rev-vdW-DF2": 0.32, "r²SCAN+rVV10": 0.31, "optB88-vdW": 0.31, "RPBE": 0.38, "range": "0.07 eV, 21% of their mean size (0.01 eV without RPBE)"}, "clean": {"rev-vdW-DF2": 0.25, "r²SCAN+rVV10": 0.28, "optB88-vdW": 0.22, "RPBE": 0.21}}, "top_above_the_free_molecule_eV": {"covered": {"rev-vdW-DF2": -1.19, "r²SCAN+rVV10": -1.43, "optB88-vdW": -1.28, "RPBE": 0.04, "range": "1.47 eV, 149% of their mean size (0.24 eV without RPBE)", "signs": "differ, but only by RPBE's"}, "clean": {"rev-vdW-DF2": -1.44, "r²SCAN+rVV10": -1.65, "optB88-vdW": -1.5, "RPBE": -0.46}}, "top_above_the_products_eV": {"covered": {"rev-vdW-DF2": 1.78, "r²SCAN+rVV10": 1.93, "optB88-vdW": 1.76, "RPBE": 1.79, "range": "0.17 eV, 9% of their mean size (0.17 eV without RPBE)"}, "clean": {"rev-vdW-DF2": 1.75, "r²SCAN+rVV10": 1.91, "optB88-vdW": 1.72, "RPBE": 1.6}}, "reaction_energy_eV": {"covered": {"rev-vdW-DF2": -1.46, "r²SCAN+rVV10": -1.62, "optB88-vdW": -1.45, "RPBE": -1.41, "range": "0.21 eV, 14% of their mean size (0.17 eV without RPBE)", "signs": "agree"}, "clean": {"rev-vdW-DF2": -1.5, "r²SCAN+rVV10": -1.63, "optB88-vdW": -1.49, "RPBE": -1.39}}, "rise_of_the_top_from_the_clean_face_eV": {"rev-vdW-DF2": 0.25, "r²SCAN+rVV10": 0.22, "optB88-vdW": 0.22, "RPBE": 0.5, "range": "0.28 eV, 94% of their mean size (0.03 eV without RPBE)", "signs": "agree"}, "rates": {"about": "By transition-state theory, at kT/h over the highest in free energy of the top and the two sides, with no tunnelling, diffusion or count of equivalent paths. Where two fragments meet, a constant is per site, and is to be multiplied by both coverages. The adsorbate's atoms vibrate harmonically on a rigid slab, with imaginary modes and those under 50 cm⁻¹ raised to that, which understates the entropy of what is loosely bound. They leave out the layer's own vibrations and the entropy of its arrangements.", "°C": [200, 300, 400], "forward": {"rev-vdW-DF2_zero_point_change_to_the_top_eV": -0.07, "rev-vdW-DF2_prefactor_over_the_top_at_300_°C_per_s": "1.2e+13", "log10_rate_constant_per_s": {"rev-vdW-DF2": [10.3, 10.9, 11.3], "r²SCAN+rVV10": [10.5, 11.0, 11.4], "optB88-vdW": [10.5, 11.0, 11.4], "RPBE": [9.7, 10.4, 10.8], "range": [0.8, 0.6, 0.6], "range_without_RPBE": [0.2, 0.1, 0.1]}}, "backward": {"rev-vdW-DF2_zero_point_change_to_the_top_eV": 0.01, "rev-vdW-DF2_prefactor_over_the_top_at_300_°C_per_s": "7.4e+12", "log10_rate_constant_per_s": {"rev-vdW-DF2": [-6.2, -2.9, -0.6], "r²SCAN+rVV10": [-7.9, -4.2, -1.7], "optB88-vdW": [-6.0, -2.7, -0.4], "RPBE": [-6.3, -3.0, -0.6], "range": [1.9, 1.5, 1.3], "range_without_RPBE": [1.9, 1.5, 1.3]}}, "from_the_gas": {"about": "Of an ideal gas that is trapped at every collision, and then either leaves or takes this step, on 15 sites a nm². It assumes a free way to where the path begins, which may be a ready hole in the layer, so the real chance may be orders of magnitude lower.", "collisions_per_site_and_s_at_10_Pa": [12000.0, 11000.0, 10000.0], "log10_chance_per_collision_if_the_way_in_is_free": {"rev-vdW-DF2": [0.0, 0.0, 0.0], "r²SCAN+rVV10": [0.0, 0.0, 0.0], "optB88-vdW": [0.0, 0.0, 0.0], "RPBE": [-4.8, -4.7, -4.6], "range": [4.8, 4.7, 4.6], "range_without_RPBE": [0.0, 0.0, 0.0]}}}, "in_rev-vdW-DF2": {"apart": {"HCOOH*": "O to 2 Mo; C to 1 Mo; O to 1 Mo", "HCO*": "C to 3 Mo; O to 2 Mo", "OH*": "O to 3 Mo"}, "along_the_path": {"before": {"eV_against_the_top_on_the_structures_mesh": -0.32, "parting_C2–O4_Å": 1.49, "bonded": "O to 2 Mo; C to 1 Mo; O to 1 Mo"}, "top": {"eV_against_the_top_on_the_structures_mesh": 0.0, "parting_C2–O4_Å": 1.75, "bonded": "O to 2 Mo (×2); C to 2 Mo"}, "after": {"eV_against_the_top_on_the_structures_mesh": -0.72, "parting_C2–O4_Å": 2.58, "bonded": "O to 2 Mo (×2); C to 2 Mo"}}, "at_the_top": {"bonds_to_the_slab_Å": {"O1–Mo(s)": [2.17, 2.24], "C2–Mo(s)": [2.19, 2.67], "O4–Mo(s)": [2.17, 2.46]}, "own_bonds_Å": {"O1–C2": 1.36, "C2–H3": 1.11, "C2–O4": 1.75, "O4–H5": 0.98}, "bader_charge_e": -1.2, "bader_charges_e": {"O1": -1.13, "C2": 0.46, "H3": 0.01, "O4": -1.07, "H5": 0.54}, "work_function_eV": {"the_layer_alone": 3.64, "with_it": 3.4}, "wavenumbers_cm-1": "361i 151 170 234 346 349 368 471 509 789 1040 1066 1210 2823 3498", "to_the_nearest_spectators_Å": ["H3–H(l) 2.10", "O1–H(l) 2.40", "O1–H(l) 2.52"], "structure_Å": "O1 0.00 0.00 1.67; C2 -0.16 1.34 1.76; H3 0.04 1.72 2.78; O4 -1.91 1.44 1.78; H5 -2.40 1.34 2.62; Mo(s) -1.45 -0.16 -0.03; Mo(s) 1.29 -0.27 -0.05; Mo(s) 0.31 2.40 -0.09; Mo(s) -2.45 2.45 -0.07; H(l) 0.90 3.60 2.39; H(l) 2.22 0.56 2.39; H(l) -1.97 -1.41 2.37"}}, "doubts": ["The barrier to getting through the layer from the gas has no estimate here, and may be what limits this step."], "run_times": ["a search for a fragment's layers with the learned potential PET-MAD (128 atoms): 2,305 s on 16 vCPUs (AMD EPYC).", "anneals by molecular dynamics, and relaxations with a learned potential, and not DFT (88 atoms): 115 s on one shared H100.", "relaxations with a learned potential, and not DFT (88 atoms): 1 s on one shared H100.", "rev-vdW-DF2 relaxation of a slab in our DFT code, 4 runs (88 atoms): 65 to 91 s each on 16 vCPUs (AMD EPYC).", "rev-vdW-DF2 single point on a slab in our DFT code, with a search for lower electronic states, 4 runs (88 to 93 atoms): 32 to 697 s each on 16 vCPUs (AMD EPYC, Intel Xeon).", "a search for a fragment's poses with the learned potential PET-MAD (69 atoms): 295 s on 16 vCPUs (AMD EPYC).", "a search for a step's saddles with the learned potential PET-MAD, 2 runs (69 to 93 atoms): 391 to 2,337 s each on 16 vCPUs (AMD EPYC, Intel Xeon).", "a search for a fragment's poses among spectators with the learned potential PET-MAD (93 atoms): 305 s on 16 vCPUs (AMD EPYC).", "rev-vdW-DF2 search for a saddle and its ends in our DFT code, with the learned potential PET-MAD choosing the steps (93 atoms): 2,298 s on 16 vCPUs (Intel Xeon).", "r²SCAN+rVV10 single point on a slab in our DFT code, with a search for lower electronic states, 2 runs (88 to 93 atoms): 117 to 241 s each on 16 vCPUs (AMD EPYC).", "optB88-vdW single point on a slab in our DFT code, with a search for lower electronic states, 2 runs (88 to 93 atoms): 44 to 80 s each on 16 vCPUs (AMD EPYC, Intel Xeon).", "RPBE single point on a slab in our DFT code, with a search for lower electronic states, 2 runs (88 to 93 atoms): 41 to 53 s each on 16 vCPUs (AMD EPYC).", "rev-vdW-DF2 force constants of an adsorbate by finite differences in our DFT code (93 atoms): 386 s on 16 vCPUs (AMD EPYC)."]}